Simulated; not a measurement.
{"formula": "C14H6K2O18Tb2", "space_group": "P-1", "property": "surface energy and band edges", "of": {"face": "(1 -1 0)", "terminations": ["O, with H at 0.57 Å, KCO (out of KCO2) at 1.16 Å, C2O (out of C2O2) at 1.40 Å, O (out of HO) at 1.78 Å, C at 1.89 Å, C at 2.03 Å, H at 2.28 Å and O at 2.90 Å beneath it as cut", "H, with O at 0.63 Å, H (out of HO) at 0.97 Å, O (out of C2O2) at 1.38 Å, O (out of KCO2) at 1.69 Å, Tb at 1.83 Å, C2O2 at 2.48 Å and O at 3.34 Å beneath it as cut"]}, "method": {"name": "r²SCAN+rVV10 on a slab", "program": "our DFT code"}, "notes": ["The cut isn't flat, but goes round some atoms.", "The slab's two sides differ, so its energy and stress are their means, and any pair of numbers is in the order of the terminations.", "The slab is bare and stoichiometric. A learned potential (PET-OMat) chose its cut.", "The remaining notes are on the crystal's structure and ground state.", "Tb is calculated as trivalent, with its 4f electrons held in the core, so their moment and levels are left out. Its PAW file is pslibrary's, regenerated with an added f projector that was set by agreement with VASP.", "Tb's filled 4f level can really lie above the anions' bands, and narrow the gap greatly.", "The gap in r²SCAN+rVV10 is usually too narrow, unless a real 4f level lies inside it."], "caution": "Some of these results are doubtful; see the notes after them.", "structure": {"cell": {"a": 6.619, "b": 7.488, "c": 10.797, "alpha": 100.44, "beta": 103.08, "gamma": 106.99}, "sites": [["K", "2i", 0.1317, 0.3765, 0.3966], ["Tb", "2i", 0.1313, 0.8463, 0.2467], ["H", "2i", 0.1344, 0.1754, 0.1102], ["H", "2i", 0.363, 0.2307, 0.2249], ["H", "2i", 0.4399, 0.7848, 0.9357], ["C", "2i", 0.0315, 0.4375, 0.045], ["C", "2i", 0.2964, 0.4799, 0.7259], ["C", "2i", 0.3682, 0.1316, 0.8067], ["C", "2i", 0.4004, 0.4858, 0.8671], ["C", "2i", 0.4346, 0.3246, 0.9042], ["C", "2i", 0.466, 0.6594, 0.964], ["C", "2i", 0.484, 0.0995, 0.5085], ["O", "2i", 0.0078, 0.2667, 0.9883], ["O", "2i", 0.1009, 0.5146, 0.1662], ["O", "2i", 0.1116, 0.3472, 0.6625], ["O", "2i", 0.1649, 0.0363, 0.7561], ["O", "2i", 0.2089, 0.1383, 0.1853], ["O", "2i", 0.3065, 0.1017, 0.4378], ["O", "2i", 0.3635, 0.759, 0.4089], ["O", "2i", 0.392, 0.6088, 0.6789], ["O", "2i", 0.4797, 0.9259, 0.2138]], "relaxed_in": "r²SCAN+rVV10", "starting_structure": "a measured one from the Crystallography Open Database", "slab": {"atoms": 126, "thickness_A": 16.9, "surface_cell": {"a": 8.42, "b": 10.8, "gamma": 109.8}}}, "values": {"mean_surface_energy_J_per_m2": null, "ionisation_energy_eV": null, "electron_affinity_eV": null}, "ground_state": {"method": "r²SCAN+rVV10", "program": "our DFT code", "energy_above_hull_meV_per_atom": 98, "magnetic_order_without_4f_moments": "none"}, "notes_on_the_results": {"notes": ["As cut, the slab has an electric field inside, from a polar cut or from charge that passes between its sides, and it wasn't relaxed. Another termination of this face needn't have one. Such a field tilts a slab's levels, and makes its energy depend on its thickness. So its figures are unreliable, and none is given as a value.", "The cut breaks 9.4 K–O (2.70 to 3.42 Å) and 3.5 Tb–O (2.33 to 2.37 Å) bonds per nm², besides 3.5 H···O (1.67 to 1.75 Å) hydrogen bonds, for the two new faces together."], "on_the_method": {"known_error": "None applies, since it gives no value."}}, "run_times": {"this_property": ["The learned potential PET-OMat, first guess at the structure, which DFT may not use (42 atoms): 30 s on 4 vCPUs (AMD EPYC).", "The learned potential PET-OMat, screening and relaxations of candidate slabs, 5 runs: from 3.6 min (at most 128 atoms, 1 face) to 25 min (at most 128 atoms, 12 faces) on 16 vCPUs, summing to 47 min.", "Our DFT code, r²SCAN+rVV10 relaxation in a fixed cell, 4 runs (cell with vacuum): from 40 s (84 atoms, 6 k-points, 9 steps) to 95 s (126 atoms, 9 k-points, 8 steps) on 16 vCPUs (AMD EPYC), summing to 3.9 min.", "Our DFT code, r²SCAN+rVV10 single point, 18 runs: from 7 s (42 atoms, 30 k-points) to 8.8 min (126 atoms, 42 k-points, cell with vacuum) on 16 vCPUs, summing to 28 min.", "Our DFT code, r²SCAN+rVV10 single point with band energies, 4 runs: from 9 s (42 atoms, 18 k-points, bands at 1 k-point) to 92 s (126 atoms, 12 k-points, bands at 20 k-points, cell with vacuum) on 16 vCPUs (AMD EPYC), summing to 3.0 min.", "Our DFT code, HSE06 single point with band energies (42 atoms, 18 k-points, bands at 3 k-points): 4.9 min on 16 vCPUs (AMD EPYC).", "Our DFT code, HSE06 single point, 2 runs (84 atoms, 4 k-points, cell with vacuum): 15 to 85 min each on 16 vCPUs (AMD EPYC).", "Together these used 50 vCPU-hours.", "These runs were for 5 cuts of its faces together."]}}